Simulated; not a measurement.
{"property": "XPS core-level shifts at a defect", "host": "zinc-blende ZnS", "formula": "ZnS", "space_group": "F-43m", "defect": "a vacancy of S next to a vacancy of S", "symbol": "v_S–v_S(+2)", "charge": 2, "series": ["Core-level shifts of the host's atoms around native defects in zinc-blende ZnS"], "method": "Every value is calculated by DFT, and not measured, in the plane-wave PAW program VASP 6.6.1. The cell has 216 sites, on a lattice from r²SCAN in our DFT code, with one mean-value k-point, a cutoff of 320 eV, a finer grid for the density than usual and the PAW files S_GW and Zn. The start is the lowest state of this charge in an earlier search of many sites, shapes and spins, in r²SCAN and HSE06. Its relaxation is in the meta-GGA r²SCAN, as a closed shell. That state's bonds, charges and core levels are used to choose at most three atoms, within 5.5 Å of the defect. On that structure, r²SCAN, the screened hybrid HSE06 and the GGA PBEsol give each one's binding energy as the difference of two total energies (ΔSCF), without and with a whole core hole. Its electron leaves the cell, the valence electrons relax, and the atoms and the other core electrons are held. The hole has no spin, and there is no spin–orbit coupling. Such an energy holds a constant of the PAW file, so only its shift is given, from a reference in the same supercell. Our own code aligns each cell with the perfect one by its far atoms' core levels, and takes out the potential of a charged defect's images, as Kumagai and Oba's point charges (Phys. Rev. B 89, 195205) in the crystal's calculated static permittivity. Bader charges are from critic2, with the smooth valence density summed in the whole density's basins, so they can differ from all-electron ones. The warm-ups start from neutral atoms' density, which in a charged cell draws a harmless warning from VASP's mixer (BRMIX).", "definitions": "A positive shift is to a higher binding energy. It's that between two peaks of one sample, with one Fermi level, in the limit of few defects. A defect that moves the Fermi level also moves all the peaks together, which isn't counted. A charged defect's own potential is counted, with no screening by free carriers or by a nearby defect of the other sign. The initial-state part is from the Kohn–Sham core level in the ground state, and the screening part is the rest, which is negative where the electrons screen the hole better than at the reference. The final state is the one that an SCF with a closed shell reached, and there are no satellites, widths or intensities. Few atoms lie beside a dilute defect, so a shift doesn't show that its peak could be seen. A small v is a vacancy.", "lab_check": "This method missed its lab check, whose mark was a mean miss of 25%. On 36 shifts of a host's atom with one or two known bonds changed, r²SCAN's mean miss was 0.63 eV, or 56% of the measured shifts' mean size (59% in HSE06 and 52% in PBEsol). Of the 34 that were measured at 0.3 eV or more, it gave 33 the right sign and 1 almost no shift, but it gave the smaller shift of Si–H in silicon the wrong sign. All are lines of O, C, Si, Ge or As, so no metal's line was checked, and none was measured at a lone defect in a bulk crystal. They are of the same bond at a surface, at an interface or in a film, where its strain, screening and charge differ. Our shift was too large in 13 of the 14 where our defect was charged (mostly O–H), and too small in 15 of the 22 where it was neutral. On 6 shifts between two forms of a guest, mostly in heavily doped or implanted samples, r²SCAN's mean miss was 2.55 eV (89%), with every sign right. Most of that miss is from two shifts in SiO₂ between forms of opposite charge, which it made about 2.5 times too large.", "known_error": "In our tests in r²SCAN, a cell about twice as large moved 35 shifts at 16 charged defects by a mean 0.02 eV (1.5% of their mean size) and at most 0.08, and 12 shifts at 6 neutral ones by a mean 0.04 eV (6%) and at most 0.15, at a deep defect in silicon. A cutoff of 600 eV with harder PAW files for the light elements moved 20 shifts by a mean 0.01 eV (0.7%). Like atoms' core levels in the perfect cells differ by up to 0.04 eV, and mostly by under 0.01, so a shift of under 0.1 eV means little. Searching 61 defects again, with three times the random moves, found a lower state at 7 of their 183 stable charges (4%).", "notes": ["In our tests on a few gas molecules, the frozen core of this PAW file for S made S 2p shifts about 6% larger than all-electron ΔSCF's in PySCF."], "lines": [{"line": "Zn 2p", "atom": "Zn1", "which": "part of the defect itself, on no site of Zn's own or sharing one", "neighbours_in_r²SCAN": "2 S at 2.41 to 2.50 Å and 2 Zn at 2.69 to 2.75 Å", "Bader_charge_in_r²SCAN_e": 0.39, "against": "the line of Zn in the perfect crystal", "shift_eV": {"r²SCAN": 0.98, "HSE06": 1.05, "PBEsol": 0.88}, "agreement_between_methods": "The three methods agree on the sign. They span 0.17 eV, or 18% of their mean size.", "parts_in_r²SCAN_eV": {"initial_state": 1.06, "screening": -0.08}, "alignment_and_images_included_in_r²SCAN_eV": 0.46, "reference_sites_in_r²SCAN": [{"neighbours": "4 S at 2.33 Å", "Bader_charge_e": 0.94}]}, {"line": "S 2p", "atom": "S17", "which": "of the S at and around the defect, the one with the largest initial-state shift, which is on or near a site of its own, 3.8 Å from the nearest part of the defect", "neighbours_in_r²SCAN": "4 Zn at 2.26 to 2.42 Å", "Bader_charge_in_r²SCAN_e": -0.93, "against": "the line of S in the perfect crystal", "shift_eV": {"r²SCAN": 1.06, "HSE06": 1.08, "PBEsol": 0.99}, "agreement_between_methods": "The three methods agree on the sign. They span 0.09 eV, or 9% of their mean size.", "parts_in_r²SCAN_eV": {"initial_state": 1.08, "screening": -0.02}, "alignment_and_images_included_in_r²SCAN_eV": 0.44, "reference_sites_in_r²SCAN": [{"neighbours": "4 Zn at 2.33 Å", "Bader_charge_e": -0.94}]}, {"line": "Zn 2p", "atom": "Zn9", "which": "of the Zn at and around the defect, the one with the largest initial-state shift, which is on or near a site of its own, 2.9 Å from the nearest part of the defect", "neighbours_in_r²SCAN": "3 S at 2.23 to 2.26 Å", "Bader_charge_in_r²SCAN_e": 0.91, "against": "the line of Zn in the perfect crystal", "shift_eV": {"r²SCAN": 1.4, "HSE06": 1.45, "PBEsol": 1.32}, "agreement_between_methods": "The three methods agree on the sign. They span 0.13 eV, or 9% of their mean size.", "parts_in_r²SCAN_eV": {"initial_state": 1.39, "screening": 0.01}, "alignment_and_images_included_in_r²SCAN_eV": 0.44, "reference_sites_in_r²SCAN": [{"neighbours": "4 S at 2.33 Å", "Bader_charge_e": 0.94}]}], "structure_in_r²SCAN": {"shape": "One Zn lies between the sites, with 2 S at 2.41 to 2.50 Å and 2 Zn at 2.69 to 2.75 Å. A 4-fold site of S is empty, 3.19 Å from the Zn. A 4-fold site of S is empty, 1.47 Å from the Zn. A 4-fold site of Zn is empty, 1.08 Å from the Zn.", "largest_force_eV_per_Å": 0.03, "triplet_above_the_closed_shell_at_this_structure_and_k_point_eV": 2.28, "nearest_and_most_shifted_atoms": {"columns": "atom, x, y and z (Å from the defect's middle), Bader charge (e), and initial-state shift (eV; S 2p and Zn 2p) from its own site in the perfect crystal, or for one of the defect's own atoms from its reference", "rows": ["Zn1 0.552 0.647 -0.473 +0.39 +1.06", "Zn2 -1.602 2.311 -0.055 +0.73 +0.83", "S3 1.861 -1.382 -1.118 -0.94 +0.64", "S4 1.954 1.119 1.435 -0.94 +0.55", "Zn5 0.666 2.480 -2.443 +0.78 +0.94", "Zn6 -2.161 -0.408 -2.780 +0.90 +1.25", "Zn7 -2.281 0.113 3.167 +0.91 +1.28", "Zn8 1.035 -3.241 3.194 +0.91 +1.27", "Zn9 -2.286 -3.276 -0.170 +0.91 +1.39", "Zn10 3.408 2.485 0.191 +0.94 +0.50", "Zn11 3.370 -0.217 -2.505 +0.94 +0.51", "S12 2.063 3.834 -1.172 -0.93 +0.55", "S13 -3.201 1.143 1.392 -0.93 +0.87", "S14 -3.202 3.715 -1.167 -0.93 +0.56", "Zn15 3.330 -2.779 0.127 +0.95 +0.62", "S16 2.006 1.148 -3.835 -0.93 +0.60", "S17 -3.325 -1.541 -1.179 -0.93 +1.08"]}, "primitive_cell_Å": ["2.6951 -2.6951 0.0000", "-2.6951 0.0000 -2.6951", "2.6951 2.6951 0.0000"], "supercell_matrix": [[-3, 0, 3], [-3, 0, -3], [-3, -6, -3]], "nearest_image_Å": 16.2}, "run_times": ["r²SCAN relaxation in VASP, with core levels and a triplet's single point (214 atoms): 3,497 s on 16 vCPUs (AMD EPYC).", "r²SCAN relaxation of the perfect cell in VASP, with core levels (216 atoms): 794 s on 16 vCPUs (Intel Xeon).", "r²SCAN single point in VASP, and its Bader charges in critic2, 2 runs (214 to 216 atoms): 1,128 to 1,267 s each on 16 vCPUs (AMD EPYC, Intel Xeon).", "r²SCAN single points without a core hole and with each, in VASP, from a semilocal warm-up, 3 runs (214 to 216 atoms): 1,336 to 2,590 s each on 16 vCPUs (AMD EPYC, Intel Xeon).", "HSE06 single point without a core hole, in VASP, from a semilocal warm-up, 2 runs (214 to 216 atoms): 3,442 to 4,271 s each on 16 vCPUs (AMD EPYC).", "HSE06 single point with a core hole, in VASP, from a semilocal warm-up, 5 runs (214 to 216 atoms): 3,780 to 4,419 s each on 16 vCPUs (AMD EPYC, Intel Xeon).", "PBEsol single points without a core hole and with each, in VASP, from a semilocal warm-up, 3 runs (214 to 216 atoms): 1,178 to 1,752 s each on 16 vCPUs (AMD EPYC, Intel Xeon).", "PBEsol single point without a core hole, in VASP, from a semilocal warm-up (216 atoms): 475 s on 16 vCPUs (AMD EPYC)."]}